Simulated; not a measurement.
{"series": "Guests making the same hops into vacancies of amorphous Ta₄₀W₃₅Si₂₅, in which only the guest changes", "guest": "V", "host": "amorphous Ta₄₀W₃₅Si₂₅", "what": "One V atom on a site of Ta or W, hopping into a vacancy of that site's element beside it. A real glass needn't diffuse by vacancies, which can close up, above all when it's warm.", "method": "Plane-wave PAW DFT in our DFT code, in neutral cells at the host's own lattice, with a Gaussian smearing of 0.1 eV and no vibrational terms. r²SCAN relaxed the atoms to about 0.025 eV/Å, and ran climbing-image elastic bands to 0.06, at the one k-point (¼, ¼, ¼) and without the program's default test that a top has only one unstable direction. Its energies are single points with a search for lower electronic states, on a shifted 2×2×2 mesh, with a smooth cutoff centred on 510 eV, and are extrapolated to no smearing. PBEsol and RPBE have the same structures, scaled to the host's volume in that functional, with no relaxation or search of their own, so a very low barrier can come out negative. They start from r²SCAN's state, or for a foreign guest from V to Ni afresh, with a moment on it.", "search": "The learned potential PET-MAD-S 1.6 tried 24 random vacancies, each with up to three of its nearest like atoms. 22 stayed open at both ends of a hop with a barrier, and each took its easiest such hop. r²SCAN ran 12 of them for the host's own atom, and these are among those that it confirmed. So they aren't a fair sample of all its sites, and probably favour that atom over a guest. A guest starts from that atom's band. The potential also relaxed three bowed paths for it, and r²SCAN ran the lowest that went another way, if that was about as low. Other neighbours' hops, and the vacancy's way back round the guest, weren't tried.", "definitions": "The substitution energy is that of exchanging a host atom for the guest, with both elements as reservoirs. It and the binding count from any lower state to which the host relaxed once its atom was put back (host_settled_by_eV). A vacancy's formation energy is against its own element too. The binding is positive where the guest makes the vacancy cheaper to form. The barrier is the path's top over its start. The activation over the host's own atom is the guest's barrier, less that atom's on the same hop and less the binding. An element's reference is its crystal, relaxed in each functional: body-centred cubic V; body-centred cubic Ta; body-centred cubic W. A rate is (kT/h) exp(−barrier/kT), with that prefactor assumed, for a guest that is already at the start. It ignores the hop back, and so is no rate of diffusion. Neighbours lie within 0.45 Å of the sum of the two covalent radii. Charges and volumes are Bader's, and are null where the program warned of unstable basins at or beside the guest, and for Be, whose charges proved erratic. Moments are Hirshfeld's, and in a host that is otherwise no magnet a small one on the cell alone may be an artefact. atoms_near lists those within 3.6 Å of the guest, by their x, y and z from it in Å. band is at the one k-point, and gives each image's distance of the guest from its start in Å, and its energy in eV. Of the other bands, an unfinished one was usually stopped as too high, so its top is no saddle, and one to no well ends under 0.05 eV below its top. band's_warnings are the program's own codes. estimated_change_at_a_relaxed_volume_eV comes from the pressures and the bulk modulus, and isn't included in any value.", "lab_check": "This sort of host hasn't been checked. In metallic glasses, changes between guests in the main method's mean activation over the host's own atom missed those in measured activation energies of diffusion by 105% of their size.", "known_errors": "Sites differ, and one guest's barriers in one host scatter by a median 60% of their mean. A missed path leaves a barrier too high. Twice as many bowed paths from another seed moved 48 barriers by a mean of 0.000 eV (0.0% of their mean size). Going from the one k-point to the mesh moved 1309 barriers of voids and vacancies by a mean of 0.05 eV (5% of their mean size), and a 3×3×3 mesh then moved 16 voids' barriers by a mean of 0.02 eV (1% of their mean size). VASP's r²SCAN, on the same structures, differed from 23 barriers by a mean of 0.005 eV (0.5% of their mean size). The test of a top's order left 13 voids' barriers unchanged, 12 of them in metallic glasses. Three more, in trial cells of nitrides, gave no comparison, as the repeat found a lower start. No larger cell was tried.", "the_host": {"cells": "3 periodic cells with no surface, chosen from four or five for a low energy and no strong Bragg peak, though so small a cell can be partly ordered or demixed. Learned potentials quenched them from the melt (NEP89, under 1 GPa, at about 4 and 60 K/ps). The learned PET-MAD-S 1.6 annealed each briefly and kept whichever of 570 or more local disturbances, swaps of unlike atoms among them, lowered it, and r²SCAN relaxed it to about zero stress. Such a glass can still settle further, and a deposited film can be more porous, less pure or crystalline.", "atoms_in_a_cell": {"Si": 25, "Ta": 40, "W": 35}, "in_r²SCAN_without_spin": {"density_g_cm3": 14.7, "one_cell's_rough_bulk_modulus_GPa": 240, "states_at_the_Fermi_level_per_eV_and_atom": 0.52, "mean_Bader_charges_e": {"Si": -0.92, "Ta": 0.78, "W": -0.23}}}, "over_the_hops": {"on_Ta_sites": {"substitution_energy_eV": {"count": 2, "mean": {"r²SCAN": 0.01, "PBEsol": 0.03, "RPBE": -0.02}, "r²SCAN's_range": [-0.04, 0.07], "r²SCAN's_standard_error": 0.05, "methods'_agreement_beyond_0.05_eV": {"on_each_member's_sign": {"agree": 0, "disagree": 0, "too_close_to_tell": 2}, "on_each_pair's_order": {"agree": 1, "disagree": 0}}}, "binding_to_the_vacancy_eV": {"count": 2, "mean": {"r²SCAN": -0.21, "PBEsol": -0.21, "RPBE": -0.19}, "r²SCAN's_range": [-0.25, -0.16], "r²SCAN's_standard_error": 0.04, "methods'_agreement_beyond_0.05_eV": {"on_each_member's_sign": {"agree": 2, "disagree": 0}, "on_each_pair's_order": {"agree": 1, "disagree": 0}}}, "barrier_eV": {"count": 2, "mean": {"r²SCAN": 0.73, "PBEsol": 0.82, "RPBE": 0.73}, "r²SCAN's_range": [0.47, 1.0], "r²SCAN's_standard_error": 0.27, "methods'_agreement_beyond_0.05_eV": {"on_each_member's_sign": {"agree": 2, "disagree": 0}, "on_each_pair's_order": {"agree": 1, "disagree": 0}}}, "activation_over_the_host's_own_atom_eV": {"count": 2, "mean": {"r²SCAN": 0.0, "PBEsol": 0.16, "RPBE": 0.09}, "r²SCAN's_range": [-0.17, 0.16], "r²SCAN's_standard_error": 0.16, "methods'_agreement_beyond_0.05_eV": {"on_each_member's_sign": {"agree": 1, "disagree": 1}, "on_each_pair's_order": {"agree": 1, "disagree": 0}}}}, "on_W_sites": {"substitution_energy_eV": {"count": 2, "mean": {"r²SCAN": -0.55, "PBEsol": -0.46, "RPBE": -0.47}, "r²SCAN's_range": [-0.66, -0.44], "r²SCAN's_standard_error": 0.11, "methods'_agreement_beyond_0.05_eV": {"on_each_member's_sign": {"agree": 2, "disagree": 0}, "on_each_pair's_order": {"agree": 1, "disagree": 0}}}, "binding_to_the_vacancy_eV": {"count": 2, "mean": {"r²SCAN": 0.04, "PBEsol": 0.05, "RPBE": 0.04}, "r²SCAN's_range": [0.0, 0.08], "r²SCAN's_standard_error": 0.04, "methods'_agreement_beyond_0.05_eV": {"on_each_member's_sign": {"agree": 1, "disagree": 0, "too_close_to_tell": 1}, "on_each_pair's_order": {"agree": 1, "disagree": 0}}}, "barrier_eV": {"count": 2, "mean": {"r²SCAN": 1.3, "PBEsol": 1.28, "RPBE": 1.21}, "r²SCAN's_range": [0.2, 2.41], "r²SCAN's_standard_error": 1.1, "methods'_agreement_beyond_0.05_eV": {"on_each_member's_sign": {"agree": 2, "disagree": 0}, "on_each_pair's_order": {"agree": 1, "disagree": 0}}}, "activation_over_the_host's_own_atom_eV": {"count": 2, "mean": {"r²SCAN": -0.29, "PBEsol": -0.26, "RPBE": -0.26}, "r²SCAN's_range": [-0.45, -0.14], "r²SCAN's_standard_error": 0.15, "methods'_agreement_beyond_0.05_eV": {"on_each_member's_sign": {"agree": 2, "disagree": 0}, "on_each_pair's_order": {"agree": 1, "disagree": 0}}}}}, "hops": [{"hop": 1, "cell": 1, "between_sites_of": "Ta", "barrier_eV": {"r²SCAN": 0.47, "PBEsol": 0.47, "RPBE": 0.45}, "end_over_start_eV": {"r²SCAN": -0.45, "PBEsol": -0.38, "RPBE": -0.4}, "substitution_energy_eV": {"r²SCAN": -0.04, "PBEsol": -0.01, "RPBE": -0.06}, "binding_to_the_vacancy_eV": {"r²SCAN": -0.16, "PBEsol": -0.18, "RPBE": -0.15}, "activation_over_the_host's_own_atom_eV": {"r²SCAN": 0.16, "PBEsol": 0.25, "RPBE": 0.18}, "barrier_of_the_host's_own_atom_eV": {"r²SCAN": 0.47, "PBEsol": 0.41, "RPBE": 0.42}, "vacancy's_formation_energy_with_no_guest_eV": {"r²SCAN": 3.08, "PBEsol": 3.1, "RPBE": 2.87}, "log10_of_the_hop's_rate_per_s": {"100 °C": {"r²SCAN": 6.6, "PBEsol": 6.5, "RPBE": 6.8, "spread": 0.3}, "400 °C": {"r²SCAN": 9.7, "PBEsol": 9.6, "RPBE": 9.8, "spread": 0.2}}, "in_r²SCAN": {"with_no_vacancy": {"distance_from_the_site_Å": 0.1, "neighbours": {"Si": {"count": 3, "shortest_Å": 2.37, "mean_Å": 2.54}, "Ta": {"count": 6, "shortest_Å": 2.75, "mean_Å": 3.01}, "W": {"count": 4, "shortest_Å": 2.7, "mean_Å": 2.98}}, "charge_e": 0.75, "volume_Å³": 11.3, "moment_μB": 0.0}, "at_the_start": {"neighbours": {"Si": {"count": 4, "shortest_Å": 2.42, "mean_Å": 2.65}, "Ta": {"count": 5, "shortest_Å": 2.89, "mean_Å": 3.09}, "W": {"count": 4, "shortest_Å": 2.75, "mean_Å": 2.98}}, "charge_e": 0.82, "volume_Å³": 11.8, "moment_μB": 0.6, "cell's_moment_μB": 0.6, "moment's_size_in_each_method_μB": {"r²SCAN": 0.6, "PBEsol": 0.0, "RPBE": 0.0}, "atoms_near": "Si -1.92 0.67 1.32; Si 2.47 0.06 -0.69; W 1.55 2.28 -0.04; Si -1.15 0.15 -2.55; Si 0.21 -1.86 2.08; Ta 2.23 -0.10 1.84; Ta 1.58 -2.43 -0.14; W 1.05 1.22 -2.43; W -2.84 -0.21 -0.89; Ta -1.26 2.58 -0.90; Ta -1.89 -2.32 0.45; W -0.17 0.46 3.25; Ta -0.77 2.86 2.05"}, "at_the_top": {"neighbours": {"Si": {"count": 3, "shortest_Å": 2.54, "mean_Å": 2.68}, "Ta": {"count": 4, "shortest_Å": 2.75, "mean_Å": 3.2}, "W": {"count": 2, "shortest_Å": 2.65, "mean_Å": 2.71}}, "charge_e": 0.86, "volume_Å³": 13.1, "moment_μB": 1.2, "cell's_moment_μB": 0.8, "moment's_size_in_each_method_μB": {"r²SCAN": 1.2, "PBEsol": 0.0, "RPBE": 0.0}, "atoms_near": "Si -1.27 1.52 -1.59; W 1.17 2.05 -1.21; Si 2.49 0.76 0.58; Ta 1.72 -1.72 1.28; W -2.68 0.59 0.29; Si -0.27 -2.82 -0.04; Ta -1.75 -1.52 1.76; Si -1.53 1.34 2.44; Ta -1.07 3.34 0.36; Si 0.32 -1.02 3.43"}, "moving_most_across_the_top": "the guest", "at_the_end": {"neighbours": {"Si": {"count": 2, "shortest_Å": 2.57, "mean_Å": 2.57}, "Ta": {"count": 5, "shortest_Å": 2.97, "mean_Å": 3.22}, "W": {"count": 6, "shortest_Å": 2.67, "mean_Å": 3.04}}, "charge_e": 0.86, "volume_Å³": 12.6, "moment_μB": 1.2, "cell's_moment_μB": 1.1, "moment's_size_in_each_method_μB": {"r²SCAN": 1.2, "PBEsol": 0.0, "RPBE": 0.0}}, "jump_Å": 2.97, "neighbours_left_behind": 8, "other_atoms_that_moved_over_1_Å": [], "band": [[0.0, 0.0], [0.5, 0.14], [1.0, 0.26], [1.5, 0.45], [2.1, 0.09], [2.6, -0.3], [3.0, -0.42]], "moved_with_spin": true, "rise_in_the_cell's_pressure_from_start_to_top_GPa": 0.0, "estimated_change_at_a_relaxed_volume_eV": {"barrier": 0.0}}}, {"hop": 2, "cell": 1, "between_sites_of": "W", "barrier_eV": {"r²SCAN": 0.2, "PBEsol": 0.14, "RPBE": 0.16}, "end_over_start_eV": {"r²SCAN": -1.27, "PBEsol": -1.31, "RPBE": -1.21}, "substitution_energy_eV": {"r²SCAN": -0.66, "PBEsol": -0.58, "RPBE": -0.58}, "binding_to_the_vacancy_eV": {"r²SCAN": 0.0, "PBEsol": 0.01, "RPBE": 0.02}, "activation_over_the_host's_own_atom_eV": {"r²SCAN": -0.14, "PBEsol": -0.11, "RPBE": -0.12}, "barrier_of_the_host's_own_atom_eV": {"r²SCAN": 0.33, "PBEsol": 0.24, "RPBE": 0.26}, "vacancy's_formation_energy_with_no_guest_eV": {"r²SCAN": 2.27, "PBEsol": 2.39, "RPBE": 2.11}, "log10_of_the_hop's_rate_per_s": {"100 °C": {"r²SCAN": 10.2, "PBEsol": 11.0, "RPBE": 10.7, "spread": 0.8}, "400 °C": {"r²SCAN": 11.7, "PBEsol": 12.1, "RPBE": 12.0, "spread": 0.4}}, "in_r²SCAN": {"with_no_vacancy": {"distance_from_the_site_Å": 0.1, "neighbours": {"Si": {"count": 3, "shortest_Å": 2.32, "mean_Å": 2.54}, "Ta": {"count": 6, "shortest_Å": 2.45, "mean_Å": 3.02}, "W": {"count": 5, "shortest_Å": 2.62, "mean_Å": 3.14}}, "charge_e": 0.59, "volume_Å³": 11.3, "moment_μB": 0.0}, "at_the_start": {"neighbours": {"Si": {"count": 3, "shortest_Å": 2.3, "mean_Å": 2.53}, "Ta": {"count": 6, "shortest_Å": 2.43, "mean_Å": 3.02}, "W": {"count": 4, "shortest_Å": 2.98, "mean_Å": 3.27}}, "charge_e": 0.59, "volume_Å³": 12.5, "moment_μB": 0.0, "atoms_near": "Si -0.78 0.20 -2.15; Ta 1.31 0.19 2.03; Si 1.44 2.06 -0.11; Ta -1.83 -0.65 1.92; Si -2.44 1.30 0.20; Ta -1.26 -2.57 -0.58; W -0.74 2.69 -1.04; W 0.34 -2.36 2.04; Ta -0.93 2.25 2.08; Ta 1.73 0.97 -2.59; W 3.44 0.38 0.33; W -3.36 -0.87 -0.43; Ta 0.53 -2.14 -2.83"}, "at_the_top": {"neighbours": {"Si": {"count": 2, "shortest_Å": 2.38, "mean_Å": 2.48}, "Ta": {"count": 6, "shortest_Å": 2.41, "mean_Å": 3.03}, "W": {"count": 3, "shortest_Å": 2.96, "mean_Å": 3.17}}, "charge_e": 0.65, "volume_Å³": 13.1, "moment_μB": 1.1, "cell's_moment_μB": 1.0, "moment's_size_in_each_method_μB": {"r²SCAN": 1.1, "PBEsol": 0.0, "RPBE": 0.0}, "atoms_near": "Si -1.25 0.53 -1.95; Ta 0.94 0.56 2.15; Si 1.00 2.37 0.00; Ta -1.68 -2.23 -0.51; W -0.05 -1.99 2.19; Ta -2.19 -0.28 1.97; Ta 1.31 1.34 -2.50; W 3.06 0.76 0.42; Ta 0.11 -1.78 -2.72; Si -2.91 1.68 0.31; W -1.16 3.03 -0.92; Ta -1.29 2.56 2.09"}, "moving_most_across_the_top": "the guest", "at_the_end": {"neighbours": {"Si": {"count": 1, "shortest_Å": 2.57, "mean_Å": 2.57}, "Ta": {"count": 7, "shortest_Å": 2.71, "mean_Å": 3.08}, "W": {"count": 4, "shortest_Å": 2.69, "mean_Å": 2.9}}, "charge_e": 0.65, "volume_Å³": 12.5, "moment_μB": 0.0}, "jump_Å": 2.52, "neighbours_left_behind": 7, "other_atoms_that_moved_over_1_Å": [], "band": [[0.0, 0.0], [0.6, 0.22], [1.1, -0.28], [1.5, -0.9], [1.7, -1.14], [1.9, -1.19], [2.5, -1.42], [2.5, -1.43]], "moved_with_spin": true, "rise_in_the_cell's_pressure_from_start_to_top_GPa": -0.17, "estimated_change_at_a_relaxed_volume_eV": {"barrier": -0.01}}}, {"hop": 3, "cell": 2, "between_sites_of": "W", "doubts": ["Some of these results are doubtful; see the notes after them."], "end_over_start_eV": {"r²SCAN": 0.86, "PBEsol": 0.94, "RPBE": 0.83}, "substitution_energy_eV": {"r²SCAN": -0.44, "PBEsol": -0.34, "RPBE": -0.37}, "binding_to_the_vacancy_eV": {"r²SCAN": 0.08, "PBEsol": 0.1, "RPBE": 0.07}, "activation_over_the_host's_own_atom_eV": {"r²SCAN": -0.45, "PBEsol": -0.42, "RPBE": -0.4}, "barrier_of_the_host's_own_atom_eV": {"r²SCAN": 2.77, "PBEsol": 2.74, "RPBE": 2.59}, "vacancy's_formation_energy_with_no_guest_eV": {"r²SCAN": 1.08, "PBEsol": 1.14, "RPBE": 1.03}, "log10_of_the_hop's_rate_per_s": {"100 °C": {"r²SCAN": -19.6, "PBEsol": -19.8, "RPBE": -17.6, "spread": 2.2}, "400 °C": {"r²SCAN": -4.9, "PBEsol": -5.0, "RPBE": -3.8, "spread": 1.2}}, "in_r²SCAN": {"with_no_vacancy": {"distance_from_the_site_Å": 0.0, "neighbours": {"Si": {"count": 2, "shortest_Å": 2.64, "mean_Å": 2.7}, "Ta": {"count": 6, "shortest_Å": 2.71, "mean_Å": 2.92}, "W": {"count": 4, "shortest_Å": 2.49, "mean_Å": 2.8}}, "charge_e": 0.67, "volume_Å³": 11.3, "moment_μB": 0.0}, "at_the_start": {"neighbours": {"Si": {"count": 3, "shortest_Å": 2.54, "mean_Å": 2.72}, "Ta": {"count": 6, "shortest_Å": 2.76, "mean_Å": 2.91}, "W": {"count": 3, "shortest_Å": 2.43, "mean_Å": 2.63}}, "charge_e": 0.6, "volume_Å³": 11.2, "moment_μB": 0.0}, "at_the_top": {"neighbours": {"Si": {"count": 2, "shortest_Å": 2.36, "mean_Å": 2.68}, "Ta": {"count": 6, "shortest_Å": 2.47, "mean_Å": 2.83}, "W": {"count": 1, "shortest_Å": 2.78, "mean_Å": 2.78}}, "charge_e": 0.46, "volume_Å³": 13.0, "moment_μB": 1.1, "cell's_moment_μB": 1.4, "moment's_size_in_each_method_μB": {"r²SCAN": 1.1, "PBEsol": 0.0, "RPBE": 0.0}, "atoms_near": "Si -0.80 -1.19 1.87; Ta 1.27 1.62 -1.36; Ta -1.83 1.72 -0.44; W 2.05 -1.17 -1.47; Ta 1.88 -0.65 2.00; Ta 0.20 -2.87 -0.07; Si -1.59 -1.81 -1.79; Ta -0.51 0.52 -3.04; Ta -2.94 -1.08 0.25; Si 2.51 1.82 0.87"}, "moving_most_across_the_top": "the guest", "at_the_end": {"neighbours": {"Si": {"count": 3, "shortest_Å": 2.41, "mean_Å": 2.55}, "Ta": {"count": 6, "shortest_Å": 2.63, "mean_Å": 2.87}, "W": {"count": 2, "shortest_Å": 2.64, "mean_Å": 2.81}}, "charge_e": 0.51, "volume_Å³": 11.7, "moment_μB": 0.0}, "jump_Å": 3.46, "neighbours_left_behind": 8, "other_atoms_that_moved_over_1_Å": [], "band": [[0.0, 0.0], [0.2, 0.24], [0.7, 1.03], [1.2, 1.68], [1.8, 1.98], [2.4, 2.45], [2.8, 1.89], [3.1, 1.41], [3.3, 1.09], [3.5, 0.86]], "moved_with_spin": false, "rise_in_the_cell's_pressure_from_start_to_top_GPa": 0.56, "estimated_change_at_a_relaxed_volume_eV": {"barrier": 0.04}}, "notes_on_the_results": {"doubts": ["The guest's searched moment is over 1 μB from its moment under the settings in which the atoms were moved."]}}, {"hop": 4, "cell": 3, "between_sites_of": "Ta", "barrier_eV": {"r²SCAN": 1.0, "PBEsol": 1.17, "RPBE": 1.01}, "end_over_start_eV": {"r²SCAN": -0.27, "PBEsol": -0.18, "RPBE": -0.26}, "substitution_energy_eV": {"r²SCAN": 0.07, "PBEsol": 0.07, "RPBE": 0.03}, "binding_to_the_vacancy_eV": {"r²SCAN": -0.25, "PBEsol": -0.24, "RPBE": -0.23}, "activation_over_the_host's_own_atom_eV": {"r²SCAN": -0.17, "PBEsol": 0.07, "RPBE": -0.01}, "barrier_of_the_host's_own_atom_eV": {"r²SCAN": 1.41, "PBEsol": 1.34, "RPBE": 1.25}, "vacancy's_formation_energy_with_no_guest_eV": {"r²SCAN": 2.66, "PBEsol": 2.61, "RPBE": 2.42}, "log10_of_the_hop's_rate_per_s": {"100 °C": {"r²SCAN": -0.6, "PBEsol": -2.9, "RPBE": -0.8, "spread": 2.3}, "400 °C": {"r²SCAN": 5.7, "PBEsol": 4.4, "RPBE": 5.6, "spread": 1.3}}, "in_r²SCAN": {"with_no_vacancy": {"distance_from_the_site_Å": 0.1, "neighbours": {"Si": {"count": 4, "shortest_Å": 2.51, "mean_Å": 2.62}, "Ta": {"count": 5, "shortest_Å": 2.68, "mean_Å": 3.04}, "W": {"count": 5, "shortest_Å": 2.76, "mean_Å": 2.99}}, "charge_e": 0.86, "volume_Å³": 10.7, "moment_μB": 0.0}, "at_the_start": {"neighbours": {"Si": {"count": 4, "shortest_Å": 2.56, "mean_Å": 2.58}, "Ta": {"count": 4, "shortest_Å": 2.68, "mean_Å": 3.16}, "W": {"count": 5, "shortest_Å": 2.8, "mean_Å": 3.01}}, "charge_e": 0.93, "volume_Å³": 11.2, "moment_μB": 0.8, "cell's_moment_μB": 0.9, "moment's_size_in_each_method_μB": {"r²SCAN": 0.8, "PBEsol": 0.0, "RPBE": 0.0}}, "at_the_top": {"neighbours": {"Si": {"count": 3, "shortest_Å": 2.5, "mean_Å": 2.7}, "Ta": {"count": 2, "shortest_Å": 2.83, "mean_Å": 2.97}, "W": {"count": 6, "shortest_Å": 2.5, "mean_Å": 3.06}}, "charge_e": 0.86, "volume_Å³": 12.6, "moment_μB": 1.6, "cell's_moment_μB": 1.6, "moment's_size_in_each_method_μB": {"r²SCAN": 1.6, "PBEsol": 0.7, "RPBE": 1.1}, "atoms_near": "W -0.35 -1.06 -2.24; Si 0.65 0.65 2.33; Si -0.34 -2.52 0.05; Ta 0.02 2.02 -1.97; W 0.44 2.73 0.84; Si -1.51 1.71 2.02; W 2.67 1.56 -0.36; Ta -2.56 0.63 -1.67; W 2.11 -0.06 -2.36; W -0.30 -1.87 2.59; Si -1.89 2.85 -0.45; W 2.03 -2.52 -1.34"}, "moving_most_across_the_top": "the guest", "at_the_end": {"neighbours": {"Si": {"count": 3, "shortest_Å": 2.46, "mean_Å": 2.54}, "Ta": {"count": 1, "shortest_Å": 3.55, "mean_Å": 3.55}, "W": {"count": 9, "shortest_Å": 2.6, "mean_Å": 3.0}}, "charge_e": 0.93, "volume_Å³": 11.3, "moment_μB": 0.7, "cell's_moment_μB": 0.7, "moment's_size_in_each_method_μB": {"r²SCAN": 0.7, "PBEsol": 0.0, "RPBE": 0.0}}, "jump_Å": 2.66, "neighbours_left_behind": 7, "other_atoms_that_moved_over_1_Å": [], "band": [[0.0, 0.0], [0.2, 0.06], [0.6, 0.44], [1.3, 0.98], [1.9, 0.57], [2.5, -0.14], [2.7, -0.23]], "moved_with_spin": true, "rise_in_the_cell's_pressure_from_start_to_top_GPa": 0.47, "estimated_change_at_a_relaxed_volume_eV": {"barrier": 0.03}}}], "run_times": ["r²SCAN relaxations and elastic bands in our DFT code, for a hop into a vacancy, 6 runs (99 atoms): 34 to 97 s each on one H100.", "searches for lower electronic states, and single points in r²SCAN, PBEsol and RPBE, in our DFT code, 6 runs (99 to 100 atoms): 38 to 137 s each on one H200.", "a search for paths on the learned potential PET-MAD-S 1.6, 4 runs (99 atoms): 541 to 832 s each on 4 vCPUs (AMD EPYC).", "searches for lower electronic states, and single points in r²SCAN, PBEsol and RPBE, in our DFT code, 9 runs (99 to 100 atoms): 45 to 161 s each on one H100.", "r²SCAN relaxations in our DFT code, of a guest on the host's site, 4 runs (100 atoms): 393 to 465 s each on 8 vCPUs (AMD EPYC 9755).", "r²SCAN relaxations and elastic bands in our DFT code, for a hop into a vacancy, 2 runs (99 atoms): 36 to 38 s each on one H200.", "r²SCAN relaxation of an element's crystal in our DFT code, 3 runs (1 atoms): 9 to 11 s each on 8 vCPUs (AMD EPYC).", "PBEsol relaxation of an element's crystal in our DFT code, 3 runs (1 atoms): 7 to 8 s each on 8 vCPUs (AMD EPYC).", "RPBE relaxation of an element's crystal in our DFT code, 3 runs (1 atoms): 8 to 9 s each on 8 vCPUs (AMD EPYC)."]}